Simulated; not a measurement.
{"material": "amorphous Hf₀.₈Pr₀.₂O₁.₉ on GaN", "family": "amorphous insulators on GaN and silicon carbide", "design": {"channel": "GaN", "host": "Hf", "guest": "Pr", "share": 0.2, "nitrogen": 0}, "what": "one periodic stack of amorphous Hf₀.₈Pr₀.₂O₁.₉ and GaN(0001), with two interfaces", "formula": "Ga120Hf32Pr8H18N120O85", "method": "Quenched from the melt with the learned potential PET-MAD, and partly relaxed in r²SCAN (our DFT code) with the channel's inner planes held. The barriers use this stack's line-up, HSE06 edges for the channel, and dielectric-dependent PBE0 edges for the vibrating glass. The channel is two mirrored halves, whose backs are capped with hydrogen and face each other across a gap.", "check_against_measurements": {"summary": "Barriers for holes were compared with 18 photoemission values from three groups, mostly of simple oxides on GaN. A change of insulator within one group's values was 0.63 eV off, against 1.03 eV for predicting no change, but among the metal oxides alone it was hardly better than predicting no change. Barriers for electrons failed the same check (1.6 eV off, no better than no change), and oxynitrides, the interface's own dipole and the other properties are unchecked.", "properties": {"barrier for holes": {"bar": "missed, with an error in a change of 0.63 eV, where 0.5 was allowed and predicting no change gives 1.03", "least_change_taken_as_resolved": "0.65 eV"}}, "failed": {"barrier for electrons": "an error in a change of 1.63 eV, against a bar of 0.50 and 1.60 for predicting no change"}}, "known_limit": "Against 12 measured cases on GaN and SiC, ten of this method's conduction edges were within about 0.8 eV, as often high as low. MgO's was about 3 eV too low, and that of an oxide of Al and Ti 1.5 eV too high. So a change in the barrier for electrons between insulators was no better than predicting none. Where our DFT code holds a lanthanide's 4f shell in the core, it uses pslibrary's PAW files with an added f projector. That projector was set by agreement with VASP, so a repeat in VASP isn't wholly independent.", "caveats": ["The learned potential treated Pr as La. DFT has Pr with its 4f shell in the core, so the edges leave out any 4f levels.", "By our own rule, a cell is partly crystallised if its cations' strongest Bragg peak is over half a perfect crystal's. Glassy ones have 0.15 to 0.4 of it, and some lie between.", "The hybrid's gaps of these glasses can miss those of real films by about 2 eV either way. Silica's is 9.9 eV against a measured 8.9 (Afanas'ev and Stesmans, 2000), and MgO's barriers on GaN are 2.3 eV for holes and 0.1 for electrons, against a measured 1.2 and 2.8 (Supardan and colleagues, 2019)."], "against_photoemission": "This very pair wasn't compared. In the check's HfO₂ on GaN, the barrier for holes is 0.31 eV above the median of 2 series of measurements (whose values span 1.3 eV). This design may miss by another amount.", "quench_ps": 13.8, "partly_crystallised": false, "strongest_bragg_peak_of_the_cations": 0.3, "barriers_ev": {"electrons": 1.599, "holes": 1.347}, "r2scan_gap_at_one_k_point_ev": 2.332, "largest_force_left_ev_angstrom": 0.155, "structure_from_learned_potential": {"lattice_angstrom": [[9.567, 5.524, 0.0], [-9.567, 5.524, 0.0], [0.0, 0.0, 46.827]], "sites_fractional": [["Ga", 0.0028, 0.4926, 0.5995], ["Ga", 0.1628, 0.826, 0.5969], ["Ga", 0.9986, 0.9918, 0.5981], ["Ga", 0.1684, 0.3257, 0.5976], ["Ga", 0.3313, 0.6613, 0.5978], ["Ga", 0.3316, 0.1554, 0.5992], ["Ga", 0.4973, 0.4941, 0.6003], ["Ga", 0.6623, 0.8252, 0.5997], ["Ga", 0.5017, 0.992, 0.5973], ["Ga", 0.6674, 0.3282, 0.6012], ["Ga", 0.8351, 0.6582, 0.6005], ["Ga", 0.8351, 0.1647, 0.598], ["N", 0.1642, 0.6601, 0.585], ["N", 0.3327, 0.992, 0.5843], ["N", 0.1665, 0.1567, 0.5852], ["N", 0.3344, 0.4946, 0.5847], ["N", 0.5003, 0.8252, 0.5841], ["N", 0.4991, 0.3277, 0.5871], ["N", 0.6678, 0.6597, 0.5872], ["N", 0.83, 0.9924, 0.5857], ["N", 0.6669, 0.1641, 0.5857], ["N", 0.8343, 0.4927, 0.5862], ["N", 0.9955, 0.8248, 0.5846], ["N", 0.0024, 0.3289, 0.5844], ["Ga", 0.1661, 0.6654, 0.5434], ["Ga", 0.3332, 0.9992, 0.5433], ["Ga", 0.1668, 0.1653, 0.5435], ["Ga", 0.334, 0.4995, 0.5435], ["Ga", 0.5005, 0.8324, 0.5432], ["Ga", 0.5001, 0.3328, 0.5446], ["Ga", 0.667, 0.6657, 0.5446], ["Ga", 0.8324, 0.9986, 0.5439], ["Ga", 0.6668, 0.1672, 0.5439], ["Ga", 0.8335, 0.499, 0.5444], ["Ga", 0.9989, 0.8319, 0.5434], ["Ga", 0.0004, 0.3332, 0.5433], ["N", 0.0, 0.5, 0.53], ["N", 0.1667, 0.8333, 0.53], ["N", 0.0, 0.0, 0.53], ["N", 0.1667, 0.3333, 0.53], ["N", 0.3333, 0.6667, 0.53], ["N", 0.3333, 0.1667, 0.53], ["N", 0.5, 0.5, 0.53], ["N", 0.6667, 0.8333, 0.53], ["N", 0.5, 0.0, 0.53], ["N", 0.6667, 0.3333, 0.53], ["N", 0.8333, 0.6667, 0.53], ["N", 0.8333, 0.1667, 0.53], ["Ga", 0.0, 0.5, 0.4882], ["Ga", 0.1667, 0.8333, 0.4882], ["Ga", 0.0, 0.0, 0.4882], ["Ga", 0.1667, 0.3333, 0.4882], ["Ga", 0.3333, 0.6667, 0.4882], ["Ga", 0.3333, 0.1667, 0.4882], ["Ga", 0.5, 0.5, 0.4882], ["Ga", 0.6667, 0.8333, 0.4882], ["Ga", 0.5, 0.0, 0.4882], ["Ga", 0.6667, 0.3333, 0.4882], ["Ga", 0.8333, 0.6667, 0.4882], ["Ga", 0.8333, 0.1667, 0.4882], ["N", 0.1667, 0.6667, 0.4746], ["N", 0.3333, 1.0, 0.4746], ["N", 0.1667, 0.1667, 0.4746], ["N", 0.3333, 0.5, 0.4746], ["N", 0.5, 0.8333, 0.4746], ["N", 0.5, 0.3333, 0.4746], ["N", 0.6667, 0.6667, 0.4746], ["N", 0.8333, 1.0, 0.4746], ["N", 0.6667, 0.1667, 0.4746], ["N", 0.8333, 0.5, 0.4746], ["N", 0.0, 0.8333, 0.4746], ["N", 1.0, 0.3333, 0.4746], ["Ga", 0.1667, 0.6667, 0.4328], ["Ga", 0.3333, 1.0, 0.4328], ["Ga", 0.1667, 0.1667, 0.4328], ["Ga", 0.3333, 0.5, 0.4328], ["Ga", 0.5, 0.8333, 0.4328], ["Ga", 0.5, 0.3333, 0.4328], ["Ga", 0.6667, 0.6667, 0.4328], ["Ga", 0.8333, 1.0, 0.4328], ["Ga", 0.6667, 0.1667, 0.4328], ["Ga", 0.8333, 0.5, 0.4328], ["Ga", 0.0, 0.8333, 0.4328], ["Ga", 1.0, 0.3333, 0.4328], ["N", 0.0, 0.5, 0.4191], ["N", 0.1667, 0.8333, 0.4191], ["N", 0.0, 0.0, 0.4191], ["N", 0.1667, 0.3333, 0.4191], ["N", 0.3333, 0.6667, 0.4191], ["N", 0.3333, 0.1667, 0.4191], ["N", 0.5, 0.5, 0.4191], ["N", 0.6667, 0.8333, 0.4191], ["N", 0.5, 0.0, 0.4191], ["N", 0.6667, 0.3333, 0.4191], ["N", 0.8333, 0.6667, 0.4191], ["N", 0.8333, 0.1667, 0.4191], ["Ga", 0.0, 0.5, 0.3773], ["Ga", 0.1667, 0.8333, 0.3773], ["Ga", 0.0, 0.0, 0.3773], ["Ga", 0.1667, 0.3333, 0.3773], ["Ga", 0.3333, 0.6667, 0.3773], ["Ga", 0.3333, 0.1667, 0.3773], ["Ga", 0.5, 0.5, 0.3773], ["Ga", 0.6667, 0.8333, 0.3773], ["Ga", 0.5, 0.0, 0.3773], ["Ga", 0.6667, 0.3333, 0.3773], ["Ga", 0.8333, 0.6667, 0.3773], ["Ga", 0.8333, 0.1667, 0.3773], ["N", 0.1667, 0.6667, 0.3636], ["N", 0.3333, 1.0, 0.3636], ["N", 0.1667, 0.1667, 0.3636], ["N", 0.3333, 0.5, 0.3636], ["N", 0.5, 0.8333, 0.3636], ["N", 0.5, 0.3333, 0.3636], ["N", 0.6667, 0.6667, 0.3636], ["N", 0.8333, 1.0, 0.3636], ["N", 0.6667, 0.1667, 0.3636], ["N", 0.8333, 0.5, 0.3636], ["N", 0.0, 0.8333, 0.3636], ["N", 1.0, 0.3333, 0.3636], ["H", 0.3333, 1.0, 0.3419], ["H", 0.1667, 0.1667, 0.3419], ["H", 0.3333, 0.5, 0.3419], ["H", 0.5, 0.8333, 0.3419], ["H", 0.6667, 0.6667, 0.3419], ["H", 0.6667, 0.1667, 0.3419], ["H", 0.8333, 0.5, 0.3419], ["H", 0.0, 0.8333, 0.3419], ["H", 1.0, 0.3333, 0.3419], ["Ga", 0.0019, 0.509, 0.0009], ["Ga", 0.1706, 0.8388, 0.9989], ["Ga", 0.9919, 0.9948, 0.0008], ["Ga", 0.1618, 0.3333, 0.0002], ["Ga", 0.3341, 0.6694, 0.0004], ["Ga", 0.3348, 0.1683, 0.0005], ["Ga", 0.5013, 0.4984, 0.0011], ["Ga", 0.663, 0.8364, 0.0003], ["Ga", 0.4978, 0.0018, 0.9994], ["Ga", 0.667, 0.334, 0.0001], ["Ga", 0.8344, 0.6671, 0.9993], ["Ga", 0.83, 0.1654, 0.0015], ["N", 0.1695, 0.6727, 0.0138], ["N", 0.3333, 0.002, 0.0137], ["N", 0.1629, 0.1654, 0.0124], ["N", 0.332, 0.4985, 0.0135], ["N", 0.4987, 0.8362, 0.0139], ["N", 0.4998, 0.3331, 0.0146], ["N", 0.6671, 0.6693, 0.0126], ["N", 0.83, 0.9995, 0.0149], ["N", 0.6636, 0.1664, 0.014], ["N", 0.8321, 0.5018, 0.0139], ["N", 0.0015, 0.8328, 0.0135], ["N", 0.9976, 0.3372, 0.0131], ["Ga", 0.1675, 0.668, 0.0554], ["Ga", 0.3333, 0.9998, 0.0554], ["Ga", 0.1663, 0.1665, 0.055], ["Ga", 0.3332, 0.4998, 0.0553], ["Ga", 0.5001, 0.8341, 0.0554], ["Ga", 0.5001, 0.3331, 0.0558], ["Ga", 0.6672, 0.6673, 0.0551], ["Ga", 0.8328, 0.9998, 0.056], ["Ga", 0.6656, 0.1665, 0.0555], ["Ga", 0.833, 0.5003, 0.0554], ["Ga", 0.0007, 0.8329, 0.0553], ["Ga", 0.9998, 0.334, 0.0554], ["N", 0.0, 0.5, 0.0691], ["N", 0.1667, 0.8333, 0.0691], ["N", 0.0, 0.0, 0.0691], ["N", 0.1667, 0.3333, 0.0691], ["N", 0.3333, 0.6667, 0.0691], ["N", 0.3333, 0.1667, 0.0691], ["N", 0.5, 0.5, 0.0691], ["N", 0.6667, 0.8333, 0.0691], ["N", 0.5, 0.0, 0.0691], ["N", 0.6667, 0.3333, 0.0691], ["N", 0.8333, 0.6667, 0.0691], ["N", 0.8333, 0.1667, 0.0691], ["Ga", 0.0, 0.5, 0.1109], ["Ga", 0.1667, 0.8333, 0.1109], ["Ga", 0.0, 0.0, 0.1109], ["Ga", 0.1667, 0.3333, 0.1109], ["Ga", 0.3333, 0.6667, 0.1109], ["Ga", 0.3333, 0.1667, 0.1109], ["Ga", 0.5, 0.5, 0.1109], ["Ga", 0.6667, 0.8333, 0.1109], ["Ga", 0.5, 0.0, 0.1109], ["Ga", 0.6667, 0.3333, 0.1109], ["Ga", 0.8333, 0.6667, 0.1109], ["Ga", 0.8333, 0.1667, 0.1109], ["N", 0.1667, 0.6667, 0.1246], ["N", 0.3333, 1.0, 0.1246], ["N", 0.1667, 0.1667, 0.1246], ["N", 0.3333, 0.5, 0.1246], ["N", 0.5, 0.8333, 0.1246], ["N", 0.5, 0.3333, 0.1246], ["N", 0.6667, 0.6667, 0.1246], ["N", 0.8333, 1.0, 0.1246], ["N", 0.6667, 0.1667, 0.1246], ["N", 0.8333, 0.5, 0.1246], ["N", 0.0, 0.8333, 0.1246], ["N", 1.0, 0.3333, 0.1246], ["Ga", 0.1667, 0.6667, 0.1664], ["Ga", 0.3333, 1.0, 0.1664], ["Ga", 0.1667, 0.1667, 0.1664], ["Ga", 0.3333, 0.5, 0.1664], ["Ga", 0.5, 0.8333, 0.1664], ["Ga", 0.5, 0.3333, 0.1664], ["Ga", 0.6667, 0.6667, 0.1664], ["Ga", 0.8333, 1.0, 0.1664], ["Ga", 0.6667, 0.1667, 0.1664], ["Ga", 0.8333, 0.5, 0.1664], ["Ga", 0.0, 0.8333, 0.1664], ["Ga", 1.0, 0.3333, 0.1664], ["N", 0.0, 0.5, 0.1801], ["N", 0.1667, 0.8333, 0.1801], ["N", 0.0, 0.0, 0.1801], ["N", 0.1667, 0.3333, 0.1801], ["N", 0.3333, 0.6667, 0.1801], ["N", 0.3333, 0.1667, 0.1801], ["N", 0.5, 0.5, 0.1801], ["N", 0.6667, 0.8333, 0.1801], ["N", 0.5, 0.0, 0.1801], ["N", 0.6667, 0.3333, 0.1801], ["N", 0.8333, 0.6667, 0.1801], ["N", 0.8333, 0.1667, 0.1801], ["Ga", 0.0, 0.5, 0.2219], ["Ga", 0.1667, 0.8333, 0.2219], ["Ga", 0.0, 0.0, 0.2219], ["Ga", 0.1667, 0.3333, 0.2219], ["Ga", 0.3333, 0.6667, 0.2219], ["Ga", 0.3333, 0.1667, 0.2219], ["Ga", 0.5, 0.5, 0.2219], ["Ga", 0.6667, 0.8333, 0.2219], ["Ga", 0.5, 0.0, 0.2219], ["Ga", 0.6667, 0.3333, 0.2219], ["Ga", 0.8333, 0.6667, 0.2219], ["Ga", 0.8333, 0.1667, 0.2219], ["N", 0.1667, 0.6667, 0.2355], ["N", 0.3333, 1.0, 0.2355], ["N", 0.1667, 0.1667, 0.2355], ["N", 0.3333, 0.5, 0.2355], ["N", 0.5, 0.8333, 0.2355], ["N", 0.5, 0.3333, 0.2355], ["N", 0.6667, 0.6667, 0.2355], ["N", 0.8333, 1.0, 0.2355], ["N", 0.6667, 0.1667, 0.2355], ["N", 0.8333, 0.5, 0.2355], ["N", 0.0, 0.8333, 0.2355], ["N", 1.0, 0.3333, 0.2355], ["H", 0.3333, 1.0, 0.2573], ["H", 0.1667, 0.1667, 0.2573], ["H", 0.3333, 0.5, 0.2573], ["H", 0.5, 0.8333, 0.2573], ["H", 0.6667, 0.6667, 0.2573], ["H", 0.6667, 0.1667, 0.2573], ["H", 0.8333, 0.5, 0.2573], ["H", 0.0, 0.8333, 0.2573], ["H", 1.0, 0.3333, 0.2573], ["Hf", 0.6357, 0.2502, 0.8812], ["Hf", 0.6623, 0.0179, 0.9358], ["O", 0.2386, 0.3463, 0.7421], ["O", 0.5337, 0.6711, 0.7025], ["O", 0.9329, 0.7927, 0.9082], ["O", 0.3579, 0.9164, 0.7407], ["O", 0.2084, 0.9789, 0.9031], ["O", 0.9115, 0.1511, 0.8263], ["O", 0.3429, 0.658, 0.9618], ["O", 0.3444, 0.1308, 0.6384], ["Hf", 0.7421, 0.8047, 0.8259], ["Hf", 0.0235, 0.6935, 0.9348], ["O", 0.2544, 0.4995, 0.8511], ["O", 0.3445, 0.1687, 0.9609], ["O", 0.9322, 0.2983, 0.7507], ["O", 0.5813, 0.8661, 0.7411], ["O", 0.0036, 0.4704, 0.6395], ["O", 0.6537, 0.6702, 0.9112], ["O", 0.6784, 0.3478, 0.6411], ["Hf", 0.8315, 0.9996, 0.6576], ["O", 0.9938, 0.6557, 0.6897], ["Hf", 0.9092, 0.7264, 0.7732], ["O", 0.2868, 0.3456, 0.8023], ["O", 0.7624, 0.448, 0.8545], ["O", 0.0276, 0.3089, 0.8874], ["O", 0.8581, 0.8591, 0.6864], ["Hf", 0.3788, 0.3322, 0.7662], ["O", 0.7023, 0.9868, 0.6922], ["O", 0.9228, 0.5371, 0.9052], ["Pr", 0.1464, 0.1081, 0.9333], ["Hf", 0.3445, 0.9339, 0.9248], ["O", 0.8655, 0.6479, 0.6402], ["O", 0.8559, 0.1634, 0.6366], ["O", 0.3364, 0.1346, 0.7834], ["O", 0.8187, 0.1554, 0.9625], ["O", 0.8523, 0.6869, 0.9595], ["Hf", 0.9984, 0.8194, 0.6647], ["O", 0.3563, 0.6432, 0.7686], ["O", 0.73, 0.9394, 0.7952], ["O", 0.9917, 0.7253, 0.859], ["Hf", 0.5106, 0.3195, 0.9367], ["O", 0.3722, 0.3233, 0.8578], ["O", 0.6518, 0.8192, 0.6407], ["O", 0.6772, 0.9265, 0.8517], ["O", 0.6951, 0.4756, 0.6917], ["Pr", 0.5721, 0.1849, 0.7664], ["O", 0.2743, 0.4873, 0.6857], ["O", 0.5016, 0.3039, 0.735], ["Hf", 0.2907, 0.5467, 0.8095], ["O", 0.0759, 0.7264, 0.7536], ["O", 0.5516, 0.3617, 0.799], ["O", 0.7512, 0.2742, 0.8022], ["Hf", 0.1785, 0.765, 0.7147], ["O", 0.1744, 0.3144, 0.636], ["O", 0.5273, 0.17, 0.844], ["O", 0.1845, 0.857, 0.9583], ["O", 0.1558, 0.3409, 0.9594], ["Pr", 0.0081, 0.171, 0.7817], ["Hf", 0.8558, 0.1878, 0.7148], ["Hf", 0.3867, 0.2157, 0.8272], ["O", 0.3489, 0.807, 0.6883], ["O", 0.6611, 0.3395, 0.9614], ["Hf", 0.0841, 0.9305, 0.8681], ["O", 0.5161, 0.6983, 0.8153], ["O", 0.8074, 0.9837, 0.9099], ["O", 0.9733, 0.9597, 0.6375], ["Hf", 0.0831, 0.3643, 0.6643], ["O", 0.4728, 0.1482, 0.9106], ["O", 0.0101, 0.5447, 0.9617], ["Pr", 0.4793, 0.3053, 0.6697], ["O", 0.3282, 0.6527, 0.6365], ["O", 0.3103, 0.5421, 0.9035], ["O", 0.4959, 0.898, 0.9079], ["O", 0.9832, 0.1721, 0.6841], ["O", 0.9558, 0.5864, 0.7982], ["O", 0.7583, 0.6514, 0.8032], ["Hf", 0.7989, 0.8159, 0.9369], ["Hf", 0.3359, 0.4979, 0.9434], ["O", 0.3285, 0.3284, 0.917], ["Hf", 0.7015, 0.0942, 0.8245], ["Hf", 0.3392, 0.546, 0.728], ["Hf", 0.8529, 0.4795, 0.6653], ["O", 0.4671, 0.094, 0.6871], ["O", 0.7872, 0.719, 0.7403], ["Hf", 0.7393, 0.8527, 0.72], ["O", 0.4895, 0.9657, 0.6355], ["O", 0.6375, 0.4174, 0.902], ["Hf", 0.0111, 0.4985, 0.7626], ["O", 0.962, 0.9725, 0.9618], ["O", 0.7628, 0.1859, 0.8624], ["Pr", 0.9418, 0.349, 0.9325], ["O", 0.0946, 0.1264, 0.8815], ["O", 0.2262, 0.0148, 0.8367], ["O", 0.6747, 0.6601, 0.857], ["O", 0.5053, 0.5283, 0.7502], ["Hf", 0.5251, 0.8249, 0.782], ["O", 0.1729, 0.9165, 0.69], ["O", 0.7922, 0.4747, 0.7563], ["O", 0.6651, 0.8533, 0.9601], ["Hf", 0.4664, 0.6471, 0.6602], ["Hf", 0.8933, 0.0963, 0.8708], ["Pr", 0.2328, 0.8827, 0.7954], ["Hf", 0.7814, 0.6075, 0.8845], ["Hf", 0.3383, 0.9567, 0.657], ["O", 0.1621, 0.5741, 0.7298], ["Hf", 0.236, 0.352, 0.88], ["O", 0.9109, 0.9283, 0.8515], ["O", 0.4917, 0.4774, 0.9611], ["O", 0.1523, 0.8345, 0.6363], ["Pr", 0.0988, 0.5929, 0.8665], ["O", 0.0984, 0.4372, 0.7917], ["O", 0.9086, 0.3613, 0.69], ["Hf", 0.6631, 0.5038, 0.7314], ["O", 0.5091, 0.9828, 0.7985], ["O", 0.6656, 0.1511, 0.7269], ["O", 0.2507, 0.7057, 0.8208], ["O", 0.8763, 0.0356, 0.7384], ["Hf", 0.7549, 0.4585, 0.8126], ["O", 0.7281, 0.1975, 0.9139], ["O", 0.4946, 0.5035, 0.6409], ["O", 0.0153, 0.9111, 0.788], ["Hf", 0.5105, 0.9668, 0.7109], ["O", 0.493, 0.9945, 0.9594], ["O", 0.1947, 0.7382, 0.9088], ["Pr", 0.5175, 0.7256, 0.88]]}, "structure_after_r2scan": {"lattice_angstrom": [[9.567, 5.524, 0.0], [-9.567, 5.524, 0.0], [0.0, 0.0, 46.827]], "sites_fractional": [["Ga", 0.0035, 0.4953, 0.5993], ["Ga", 0.1652, 0.83, 0.5971], ["Ga", 0.9997, 0.9951, 0.5981], ["Ga", 0.1681, 0.3283, 0.5977], ["Ga", 0.3331, 0.6624, 0.5986], ["Ga", 0.3345, 0.1602, 0.5995], ["Ga", 0.4981, 0.4961, 0.6003], ["Ga", 0.6637, 0.8281, 0.6008], ["Ga", 0.5023, 0.9942, 0.5973], ["Ga", 0.6685, 0.3314, 0.6013], ["Ga", 0.8368, 0.6624, 0.6006], ["Ga", 0.8337, 0.1658, 0.5975], ["N", 0.1668, 0.6634, 0.5855], ["N", 0.3341, 0.9959, 0.5845], ["N", 0.1682, 0.16, 0.5855], ["N", 0.335, 0.4961, 0.5848], ["N", 0.5014, 0.8266, 0.5846], ["N", 0.5011, 0.3311, 0.5869], ["N", 0.6687, 0.6628, 0.5875], ["N", 0.8307, 0.9939, 0.5857], ["N", 0.6664, 0.1667, 0.5855], ["N", 0.8355, 0.4963, 0.5863], ["N", 0.9975, 0.8282, 0.5848], ["N", 0.0019, 0.3306, 0.5845], ["Ga", 0.1667, 0.666, 0.5437], ["Ga", 0.3335, 0.9999, 0.5434], ["Ga", 0.1671, 0.1657, 0.5438], ["Ga", 0.3341, 0.4997, 0.5437], ["Ga", 0.5005, 0.8322, 0.5435], ["Ga", 0.5004, 0.3333, 0.5446], ["Ga", 0.6672, 0.6665, 0.5448], ["Ga", 0.8323, 0.9985, 0.5439], ["Ga", 0.6666, 0.1675, 0.5439], ["Ga", 0.8335, 0.4995, 0.5444], ["Ga", 0.9991, 0.8323, 0.5435], ["Ga", 0.0004, 0.3335, 0.5434], ["N", 0.0, 0.5, 0.53], ["N", 0.1667, 0.8333, 0.53], ["N", 0.0, 0.0, 0.53], ["N", 0.1667, 0.3333, 0.53], ["N", 0.3333, 0.6667, 0.53], ["N", 0.3333, 0.1667, 0.53], ["N", 0.5, 0.5, 0.53], ["N", 0.6667, 0.8333, 0.53], ["N", 0.5, 0.0, 0.53], ["N", 0.6667, 0.3333, 0.53], ["N", 0.8333, 0.6667, 0.53], ["N", 0.8333, 0.1667, 0.53], ["Ga", 0.0, 0.5, 0.4882], ["Ga", 0.1667, 0.8333, 0.4882], ["Ga", 0.0, 0.0, 0.4882], ["Ga", 0.1667, 0.3333, 0.4882], ["Ga", 0.3333, 0.6667, 0.4882], ["Ga", 0.3333, 0.1667, 0.4882], ["Ga", 0.5, 0.5, 0.4882], ["Ga", 0.6667, 0.8333, 0.4882], ["Ga", 0.5, 0.0, 0.4882], ["Ga", 0.6667, 0.3333, 0.4882], ["Ga", 0.8333, 0.6667, 0.4882], ["Ga", 0.8333, 0.1667, 0.4882], ["N", 0.1667, 0.6667, 0.4746], ["N", 0.3333, 1.0, 0.4746], ["N", 0.1667, 0.1667, 0.4746], ["N", 0.3333, 0.5, 0.4746], ["N", 0.5, 0.8333, 0.4746], ["N", 0.5, 0.3333, 0.4746], ["N", 0.6667, 0.6667, 0.4746], ["N", 0.8333, 1.0, 0.4746], ["N", 0.6667, 0.1667, 0.4746], ["N", 0.8333, 0.5, 0.4746], ["N", 0.0, 0.8333, 0.4746], ["N", 1.0, 0.3333, 0.4746], ["Ga", 0.1667, 0.6667, 0.4328], ["Ga", 0.3333, 1.0, 0.4328], ["Ga", 0.1667, 0.1667, 0.4328], ["Ga", 0.3333, 0.5, 0.4328], ["Ga", 0.5, 0.8333, 0.4328], ["Ga", 0.5, 0.3333, 0.4328], ["Ga", 0.6667, 0.6667, 0.4328], ["Ga", 0.8333, 1.0, 0.4328], ["Ga", 0.6667, 0.1667, 0.4328], ["Ga", 0.8333, 0.5, 0.4328], ["Ga", 0.0, 0.8333, 0.4328], ["Ga", 1.0, 0.3333, 0.4328], ["N", 0.0, 0.5, 0.4191], ["N", 0.1667, 0.8333, 0.4191], ["N", 0.0, 0.0, 0.4191], ["N", 0.1667, 0.3333, 0.4191], ["N", 0.3333, 0.6667, 0.4191], ["N", 0.3333, 0.1667, 0.4191], ["N", 0.5, 0.5, 0.4191], ["N", 0.6667, 0.8333, 0.4191], ["N", 0.5, 0.0, 0.4191], ["N", 0.6667, 0.3333, 0.4191], ["N", 0.8333, 0.6667, 0.4191], ["N", 0.8333, 0.1667, 0.4191], ["Ga", 0.0, 0.5, 0.3773], ["Ga", 0.1667, 0.8333, 0.3773], ["Ga", 0.0, 0.0, 0.3773], ["Ga", 0.1667, 0.3333, 0.3773], ["Ga", 0.3333, 0.6667, 0.3773], ["Ga", 0.3333, 0.1667, 0.3773], ["Ga", 0.5, 0.5, 0.3773], ["Ga", 0.6667, 0.8333, 0.3773], ["Ga", 0.5, 0.0, 0.3773], ["Ga", 0.6667, 0.3333, 0.3773], ["Ga", 0.8333, 0.6667, 0.3773], ["Ga", 0.8333, 0.1667, 0.3773], ["N", 0.1667, 0.6667, 0.3636], ["N", 0.3333, 1.0, 0.3636], ["N", 0.1667, 0.1667, 0.3636], ["N", 0.3333, 0.5, 0.3636], ["N", 0.5, 0.8333, 0.3636], ["N", 0.5, 0.3333, 0.3636], ["N", 0.6667, 0.6667, 0.3636], ["N", 0.8333, 1.0, 0.3636], ["N", 0.6667, 0.1667, 0.3636], ["N", 0.8333, 0.5, 0.3636], ["N", 0.0, 0.8333, 0.3636], ["N", 1.0, 0.3333, 0.3636], ["H", 0.3333, 1.0, 0.3419], ["H", 0.1667, 0.1667, 0.3419], ["H", 0.3333, 0.5, 0.3419], ["H", 0.5, 0.8333, 0.3419], ["H", 0.6667, 0.6667, 0.3419], ["H", 0.6667, 0.1667, 0.3419], ["H", 0.8333, 0.5, 0.3419], ["H", 0.0, 0.8333, 0.3419], ["H", 1.0, 0.3333, 0.3419], ["Ga", 0.0022, 0.5119, 0.001], ["Ga", 0.1711, 0.8415, 0.9991], ["Ga", 0.9941, 0.9988, 0.0004], ["Ga", 0.1631, 0.3374, 0.9993], ["Ga", 0.3346, 0.6724, 0.0003], ["Ga", 0.3339, 0.1701, 0.9998], ["Ga", 0.5007, 0.5013, 0.0012], ["Ga", 0.6639, 0.8399, 0.0005], ["Ga", 0.4985, 0.0047, 0.9996], ["Ga", 0.6666, 0.3365, 0.0005], ["Ga", 0.8345, 0.6701, 0.9996], ["Ga", 0.8317, 0.1686, 0.0016], ["N", 0.1702, 0.6754, 0.0139], ["N", 0.3341, 0.0052, 0.0137], ["N", 0.1639, 0.1695, 0.0123], ["N", 0.3321, 0.5014, 0.0136], ["N", 0.4992, 0.8389, 0.014], ["N", 0.4986, 0.335, 0.0145], ["N", 0.6671, 0.6719, 0.0128], ["N", 0.8317, 0.0024, 0.0148], ["N", 0.6648, 0.169, 0.0141], ["N", 0.8325, 0.5045, 0.0141], ["N", 0.0024, 0.8362, 0.0135], ["N", 0.9994, 0.3404, 0.0132], ["Ga", 0.1675, 0.6684, 0.0554], ["Ga", 0.3335, 0.0004, 0.0553], ["Ga", 0.1665, 0.1672, 0.0548], ["Ga", 0.3329, 0.5, 0.0553], ["Ga", 0.5, 0.8343, 0.0555], ["Ga", 0.4997, 0.3332, 0.0556], ["Ga", 0.6671, 0.6676, 0.0551], ["Ga", 0.8332, 0.0001, 0.0559], ["Ga", 0.6658, 0.1666, 0.0555], ["Ga", 0.8329, 0.5006, 0.0555], ["Ga", 0.0008, 0.8335, 0.0552], ["Ga", 0.0002, 0.3345, 0.0553], ["N", 0.0, 0.5, 0.0691], ["N", 0.1667, 0.8333, 0.0691], ["N", 0.0, 0.0, 0.0691], ["N", 0.1667, 0.3333, 0.0691], ["N", 0.3333, 0.6667, 0.0691], ["N", 0.3333, 0.1667, 0.0691], ["N", 0.5, 0.5, 0.0691], ["N", 0.6667, 0.8333, 0.0691], ["N", 0.5, 0.0, 0.0691], ["N", 0.6667, 0.3333, 0.0691], ["N", 0.8333, 0.6667, 0.0691], ["N", 0.8333, 0.1667, 0.0691], ["Ga", 0.0, 0.5, 0.1109], ["Ga", 0.1667, 0.8333, 0.1109], ["Ga", 0.0, 0.0, 0.1109], ["Ga", 0.1667, 0.3333, 0.1109], ["Ga", 0.3333, 0.6667, 0.1109], ["Ga", 0.3333, 0.1667, 0.1109], ["Ga", 0.5, 0.5, 0.1109], ["Ga", 0.6667, 0.8333, 0.1109], ["Ga", 0.5, 0.0, 0.1109], ["Ga", 0.6667, 0.3333, 0.1109], ["Ga", 0.8333, 0.6667, 0.1109], ["Ga", 0.8333, 0.1667, 0.1109], ["N", 0.1667, 0.6667, 0.1246], ["N", 0.3333, 1.0, 0.1246], ["N", 0.1667, 0.1667, 0.1246], ["N", 0.3333, 0.5, 0.1246], ["N", 0.5, 0.8333, 0.1246], ["N", 0.5, 0.3333, 0.1246], ["N", 0.6667, 0.6667, 0.1246], ["N", 0.8333, 1.0, 0.1246], ["N", 0.6667, 0.1667, 0.1246], ["N", 0.8333, 0.5, 0.1246], ["N", 0.0, 0.8333, 0.1246], ["N", 1.0, 0.3333, 0.1246], ["Ga", 0.1667, 0.6667, 0.1664], ["Ga", 0.3333, 1.0, 0.1664], ["Ga", 0.1667, 0.1667, 0.1664], ["Ga", 0.3333, 0.5, 0.1664], ["Ga", 0.5, 0.8333, 0.1664], ["Ga", 0.5, 0.3333, 0.1664], ["Ga", 0.6667, 0.6667, 0.1664], ["Ga", 0.8333, 1.0, 0.1664], ["Ga", 0.6667, 0.1667, 0.1664], ["Ga", 0.8333, 0.5, 0.1664], ["Ga", 0.0, 0.8333, 0.1664], ["Ga", 1.0, 0.3333, 0.1664], ["N", 0.0, 0.5, 0.1801], ["N", 0.1667, 0.8333, 0.1801], ["N", 0.0, 0.0, 0.1801], ["N", 0.1667, 0.3333, 0.1801], ["N", 0.3333, 0.6667, 0.1801], ["N", 0.3333, 0.1667, 0.1801], ["N", 0.5, 0.5, 0.1801], ["N", 0.6667, 0.8333, 0.1801], ["N", 0.5, 0.0, 0.1801], ["N", 0.6667, 0.3333, 0.1801], ["N", 0.8333, 0.6667, 0.1801], ["N", 0.8333, 0.1667, 0.1801], ["Ga", 0.0, 0.5, 0.2219], ["Ga", 0.1667, 0.8333, 0.2219], ["Ga", 0.0, 0.0, 0.2219], ["Ga", 0.1667, 0.3333, 0.2219], ["Ga", 0.3333, 0.6667, 0.2219], ["Ga", 0.3333, 0.1667, 0.2219], ["Ga", 0.5, 0.5, 0.2219], ["Ga", 0.6667, 0.8333, 0.2219], ["Ga", 0.5, 0.0, 0.2219], ["Ga", 0.6667, 0.3333, 0.2219], ["Ga", 0.8333, 0.6667, 0.2219], ["Ga", 0.8333, 0.1667, 0.2219], ["N", 0.1667, 0.6667, 0.2355], ["N", 0.3333, 1.0, 0.2355], ["N", 0.1667, 0.1667, 0.2355], ["N", 0.3333, 0.5, 0.2355], ["N", 0.5, 0.8333, 0.2355], ["N", 0.5, 0.3333, 0.2355], ["N", 0.6667, 0.6667, 0.2355], ["N", 0.8333, 1.0, 0.2355], ["N", 0.6667, 0.1667, 0.2355], ["N", 0.8333, 0.5, 0.2355], ["N", 0.0, 0.8333, 0.2355], ["N", 1.0, 0.3333, 0.2355], ["H", 0.3333, 1.0, 0.2573], ["H", 0.1667, 0.1667, 0.2573], ["H", 0.3333, 0.5, 0.2573], ["H", 0.5, 0.8333, 0.2573], ["H", 0.6667, 0.6667, 0.2573], ["H", 0.6667, 0.1667, 0.2573], ["H", 0.8333, 0.5, 0.2573], ["H", 0.0, 0.8333, 0.2573], ["H", 1.0, 0.3333, 0.2573], ["Hf", 0.6397, 0.2658, 0.8827], ["Hf", 0.6648, 0.0287, 0.9362], ["O", 0.2421, 0.3612, 0.7455], ["O", 0.5321, 0.611, 0.7035], ["O", 0.9319, 0.7985, 0.9096], ["O", 0.3625, 0.9201, 0.7399], ["O", 0.2056, 0.9849, 0.9028], ["O", 0.9039, 0.1622, 0.8255], ["O", 0.3431, 0.6634, 0.9618], ["O", 0.3534, 0.1447, 0.6388], ["Hf", 0.7451, 0.8208, 0.8264], ["Hf", 0.0226, 0.7001, 0.9354], ["O", 0.2447, 0.5007, 0.8491], ["O", 0.3376, 0.1703, 0.96], ["O", 0.9246, 0.3187, 0.7516], ["O", 0.5821, 0.8498, 0.7362], ["O", 0.0066, 0.4799, 0.6391], ["O", 0.6519, 0.6817, 0.9123], ["O", 0.6822, 0.3577, 0.6411], ["Hf", 0.8379, 0.0115, 0.6584], ["O", 0.0032, 0.6683, 0.6886], ["Hf", 0.9159, 0.7402, 0.7737], ["O", 0.2618, 0.2894, 0.8027], ["O", 0.7607, 0.4611, 0.856], ["O", 0.0373, 0.3205, 0.8898], ["O", 0.8744, 0.8786, 0.6885], ["Hf", 0.388, 0.3425, 0.7681], ["O", 0.7187, 0.0026, 0.6938], ["O", 0.9247, 0.542, 0.9062], ["Pr", 0.1447, 0.1205, 0.9311], ["Hf", 0.3447, 0.9451, 0.9252], ["O", 0.8701, 0.6604, 0.6403], ["O", 0.8362, 0.1564, 0.636], ["O", 0.3773, 0.1474, 0.7822], ["O", 0.8234, 0.1638, 0.9627], ["O", 0.8513, 0.6941, 0.9602], ["Hf", 0.0062, 0.8323, 0.665], ["O", 0.3622, 0.6751, 0.7701], ["O", 0.7524, 0.9024, 0.7866], ["O", 0.9893, 0.7335, 0.8607], ["Hf", 0.5086, 0.327, 0.9371], ["O", 0.3819, 0.3328, 0.8578], ["O", 0.6549, 0.8212, 0.6423], ["O", 0.6852, 0.9511, 0.85], ["O", 0.7069, 0.4835, 0.6927], ["Pr", 0.6101, 0.2338, 0.7646], ["O", 0.2783, 0.5017, 0.6875], ["O", 0.5003, 0.328, 0.7336], ["Hf", 0.2974, 0.5984, 0.8116], ["O", 0.0781, 0.7352, 0.752], ["O", 0.5536, 0.3834, 0.8015], ["O", 0.7648, 0.306, 0.8038], ["Hf", 0.1848, 0.7707, 0.7136], ["O", 0.1678, 0.3209, 0.6361], ["O", 0.5415, 0.1767, 0.8442], ["O", 0.185, 0.8603, 0.9588], ["O", 0.1578, 0.35, 0.9584], ["Pr", 0.0313, 0.2114, 0.7827], ["Hf", 0.8662, 0.2123, 0.7144], ["Hf", 0.3871, 0.2201, 0.8268], ["O", 0.3579, 0.815, 0.6877], ["O", 0.6558, 0.3433, 0.9621], ["Hf", 0.0914, 0.9419, 0.8661], ["O", 0.5177, 0.7262, 0.8173], ["O", 0.8065, 0.992, 0.9092], ["O", 0.9768, 0.9691, 0.6376], ["Hf", 0.0958, 0.3877, 0.6649], ["O", 0.4707, 0.1589, 0.9103], ["O", 0.0097, 0.5497, 0.9621], ["Pr", 0.4927, 0.3171, 0.6719], ["O", 0.3323, 0.6438, 0.6372], ["O", 0.324, 0.559, 0.9014], ["O", 0.4983, 0.9134, 0.9081], ["O", 0.9897, 0.1918, 0.6832], ["O", 0.9587, 0.599, 0.7977], ["O", 0.774, 0.6739, 0.8056], ["Hf", 0.8013, 0.8259, 0.9375], ["Hf", 0.3389, 0.5083, 0.9419], ["O", 0.3308, 0.3396, 0.9163], ["Hf", 0.699, 0.1294, 0.8273], ["Hf", 0.3458, 0.556, 0.7305], ["Hf", 0.8566, 0.4929, 0.665], ["O", 0.4771, 0.1042, 0.6873], ["O", 0.7986, 0.7401, 0.7406], ["Hf", 0.7811, 0.8969, 0.7238], ["O", 0.4883, 0.9671, 0.6353], ["O", 0.6395, 0.4307, 0.9037], ["Hf", 0.0172, 0.5174, 0.7631], ["O", 0.9678, 0.9832, 0.9615], ["O", 0.7787, 0.2135, 0.8653], ["Pr", 0.9433, 0.3565, 0.9326], ["O", 0.1008, 0.1389, 0.8797], ["O", 0.2365, 0.0195, 0.8359], ["O", 0.6795, 0.6768, 0.858], ["O", 0.5046, 0.546, 0.7575], ["Hf", 0.5537, 0.8419, 0.7792], ["O", 0.1818, 0.9277, 0.6901], ["O", 0.779, 0.4954, 0.7566], ["O", 0.6675, 0.8632, 0.9608], ["Hf", 0.4733, 0.6455, 0.6615], ["Hf", 0.8983, 0.1104, 0.8695], ["Pr", 0.2526, 0.9068, 0.7888], ["Hf", 0.7819, 0.6197, 0.8853], ["Hf", 0.3447, 0.9715, 0.6571], ["O", 0.1695, 0.5844, 0.7304], ["Hf", 0.2446, 0.3647, 0.8786], ["O", 0.9181, 0.9437, 0.8504], ["O", 0.4883, 0.4833, 0.9613], ["O", 0.1588, 0.8471, 0.6364], ["Pr", 0.1005, 0.6027, 0.8691], ["O", 0.1157, 0.4616, 0.7909], ["O", 0.9198, 0.3819, 0.6902], ["Hf", 0.653, 0.5353, 0.7294], ["O", 0.5544, 0.0115, 0.7939], ["O", 0.6717, 0.1549, 0.727], ["O", 0.2476, 0.7324, 0.8247], ["O", 0.9112, 0.0784, 0.7392], ["Hf", 0.7578, 0.4828, 0.8143], ["O", 0.7235, 0.2085, 0.9159], ["O", 0.4959, 0.5033, 0.641], ["O", 0.0506, 0.9246, 0.7856], ["Hf", 0.5162, 0.9736, 0.7109], ["O", 0.4946, 0.003, 0.9597], ["O", 0.1963, 0.7472, 0.9094], ["Pr", 0.5315, 0.7501, 0.881]]}, "definitions": "The barrier for holes is the channel's valence edge less the insulator's, and that for electrons is the insulator's conduction edge less the channel's. By our own rule, the glass's valence edge passes over one filled level for every 20 anions, which in oxides usually puts it 0.2 to 0.7 eV under the highest, and with nitrogen can put it further. Its conduction edge passes over up to as many empty levels that are spread over fewer than ten atoms.", "run_times": ["r²SCAN and HSE06 on the channel's crystal in our DFT code (4 atoms): 11 s on 16 vCPUs (Intel Xeon).", "melt, quench and vibrations of the glass with PET-MAD, 6 runs (87 atoms): 1,270 to 1,957 s each on 4 vCPUs (AMD EPYC).", "r²SCAN relaxation of the glass in our DFT code, 6 runs (87 atoms): 166 to 411 s each on 16 vCPUs (AMD EPYC, Intel Xeon).", "levels of the glass in our DFT code, once with HSE06 and twice with dielectric-dependent PBE0, 6 runs (87 atoms): 377 to 955 s each on 16 vCPUs (AMD EPYC, Intel Xeon).", "melt and quench of the insulator on the channel with PET-MAD, 10 runs (293 atoms): 583 to 1,650 s each on 16 vCPUs (AMD EPYC, Intel Xeon).", "r²SCAN relaxation of the stack in our DFT code, 10 runs (383 atoms): 547 to 2,046 s each on 16 vCPUs (AMD EPYC, Intel Xeon)."]}